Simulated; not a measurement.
{"material": "amorphous SiO₂/largely crystalline HfO₂ with an oxide layer of 50% Ag and 50% Lu, at 10.9×10¹⁴ cations/cm²", "family": "thinner and thicker dipole layers between amorphous silica and largely crystalline hafnia", "design": {"dopant": "Lu", "codopant": "Ag", "share": 50, "cations": 12}, "added_cations_1e14_per_cm2": {"Ag": 5.44, "Lu": 5.44}, "method": "Learned potentials made this structure. NEP89 quenched the two films, and PET-MAD relaxed them, and then, with every mass set to 25 u, melted the middle of the stack at 5000 K, held it at 3200 K for 4.5 ps, cooled it to 1400 K in 9 ps and then to 100 K, and relaxed it. r²SCAN at 500 eV (PAW, Γ point, dipole correction) then relaxed it for up to 12 steps, towards 0.12 eV/Å. Atoms tagged 0 stayed where the potentials put them, and those tagged 2 moved as one body. The undoped stacks' and crystalline oxides' values were calculated beforehand in the DFT code, with the same PAW files. A threshold shift is the vacuum step of a blank, which is the same stack with a layer of HfO₂, less this stack's. The blank's layer has as many cations as this one. What HSE06 adds to the blank is taken from a blank with eight. No cell was tested for whether bonds still join the silica to the hafnia.", "check_against_measurements": "At this dose the method failed its check. With La, Al and Y, mean shifts from the blank were 0.37 V off, where predicting no shift gives 0.29, though the three came out in the measured order. From the stack with no layer, which wasn't the check's zero, they were 0.20 V off. The measured values were interpolated or scaled from other doses, and the other elements and quantities are unchecked at this one. No measured shift was compared for Ag. No measured shift was compared for Lu.", "limits": "There is no silicon channel, gate metal or fixed charge, and the layer was put at the interface by hand. The potentials have no explicit long-range electrostatics. PET-MAD's energies favour large dipoles more than r²SCAN's do, so it probably exaggerates differences between layers. The slab's free faces can set its gap. The melt's height is fixed by an assumed volume for each oxide, which the added thickness mostly repeats.", "note": "This is one small glass. Its step scatters from glass to glass by 0.6 to 1.2 V, depending on the layer, so only the mean of many is a prediction. A state's shares are as the DFT code divides it among the atoms, and another division would give other shares.", "zero_of_the_shifts": "The blank only adds HfO₂ to HfO₂, which should shift nothing, yet its vacuum step lies 0.41 ± 0.05 V from that of the stack with no layer, for an unknown cause. So the zero of these shifts is unsure by about that much, and those from the blank were mostly more negative than the measured ones.", "threshold_shift_of_all_cells_V": {"mean": -1.001, "standard_error": 0.092, "cells": 122, "mean_from_the_stack_with_no_layer": -0.573}, "r2SCAN": {"vacuum_step_hafnia_less_silica_eV": -0.809, "slab_gap_eV": 0.922, "highest_filled_state_shares": {"O": 0.62, "Si": 0.01, "Hf": 0.02, "Ag": 0.35, "Lu": 0.01}, "lowest_empty_state_shares": {"O": 0.4, "Si": 0.02, "Hf": 0.01, "Ag": 0.57, "Lu": 0.01}, "threshold_shift_V": -0.258, "largest_force_left_eV_per_angstrom": 0.213, "dopants": {"Ag": {"effective_coordination_number": 2.6, "oxygen_bond_angstrom": 2.266, "share_of_its_oxygens_on_Si": 0.69, "share_of_its_oxygens_on_Hf": 0.44}, "Lu": {"effective_coordination_number": 5.12, "oxygen_bond_angstrom": 2.176, "share_of_its_oxygens_on_Si": 0.44, "share_of_its_oxygens_on_Hf": 0.63}}, "Si_O_Si_bridges": 40, "oxygens_on_one_Si": 16, "O_O_bonds": 0}, "structure_from_the_learned_potentials": {"cell_angstrom": [10.5, 10.5, 30.0], "elements": "O O Si O Si O Si O O O O Si O Si O O Si O O O O O O Si O O O O Si O O O Si Si Si O O Si O O Si O Si O O Si Si O O Si O Si Si O Si Si O O O O O O O O O O O Si O O Si Si Hf O O Hf O Hf Hf O O O O O O Hf O Hf O O O O O Hf Hf O Hf Hf O O Hf Hf O O Hf Hf Hf O O Hf O Hf O O O O O O Hf Hf O O O Hf O Hf O O O O O O O O O O O O Hf O O O Hf Hf O O Ag Lu O O O O Ag Lu Ag O Ag Lu O O Ag Lu O Lu O Ag O Lu", "tags": "111000110001001010101111110011110111101001001100010100001011100110110101222222112212222211212222122111211211212111222212121211211121111121121121111111111111111111111111", "positions_angstrom": [[6.578, 2.711, 10.624], [2.593, 5.353, 10.267], [1.46, 5.646, 14.053], [10.055, 2.446, 9.186], [4.059, 4.326, 6.236], [10.076, 6.903, 8.028], [2.161, 6.648, 11.085], [8.621, 8.151, 15.001], [9.13, 8.247, 6.149], [6.52, 6.773, 7.991], [8.006, 0.011, 6.081], [4.329, 8.752, 10.938], [5.602, 4.932, 6.17], [1.937, 6.441, 5.928], [3.498, 7.459, 11.392], [5.473, 0.71, 6.818], [7.501, 8.913, 14.013], [7.048, 4.171, 8.223], [2.341, 9.893, 16.867], [9.766, 10.467, 7.934], [8.908, 0.526, 10.498], [5.699, 8.089, 10.283], [6.51, 0.506, 11.7], [3.133, 0.567, 9.554], [4.772, 4.169, 9.812], [9.414, 7.066, 12.732], [3.003, 5.303, 5.39], [2.064, 6.485, 7.553], [9.976, 7.607, 14.113], [2.763, 5.944, 15.067], [1.616, 0.797, 10.071], [2.097, 3.183, 9.284], [3.913, 1.186, 6.662], [8.122, 0.499, 11.905], [6.395, 4.113, 9.77], [4.764, 2.122, 12.767], [1.581, 6.297, 12.557], [9.46, 9.825, 6.444], [7.063, 5.182, 10.772], [7.665, 1.368, 8.276], [1.809, 9.397, 6.185], [8.174, 7.846, 9.807], [6.841, 5.403, 7.167], [6.835, 9.361, 8.194], [8.368, 9.659, 12.8], [0.974, 2.336, 10.079], [6.793, 7.977, 9.05], [0.389, 10.054, 5.66], [3.007, 0.001, 5.953], [3.0, 4.743, 16.232], [3.948, 2.685, 5.944], [3.249, 4.296, 9.27], [1.074, 7.456, 8.388], [0.328, 6.162, 5.623], [9.141, 1.09, 8.95], [9.542, 6.713, 6.501], [0.32, 1.171, 13.926], [3.537, 4.511, 7.717], [4.274, 1.403, 10.35], [1.366, 4.083, 14.008], [1.217, 7.448, 10.009], [3.166, 1.264, 8.108], [1.465, 8.93, 7.748], [0.902, 2.758, 11.593], [8.446, 1.766, 12.931], [2.218, 7.992, 5.423], [9.466, 3.162, 15.068], [5.473, 1.729, 11.348], [8.254, 5.712, 6.388], [3.592, 9.522, 9.687], [6.946, 0.243, 7.324], [9.354, 1.737, 14.318], [9.842, 8.842, 24.173], [2.838, 2.344, 22.604], [8.087, 4.748, 24.599], [8.091, 0.934, 23.084], [9.837, 2.347, 22.601], [4.589, 0.934, 23.087], [8.015, 5.244, 19.268], [7.644, 0.785, 20.865], [2.839, 7.592, 22.588], [1.09, 9.986, 24.605], [9.876, 1.486, 18.808], [8.093, 9.991, 24.605], [9.841, 5.065, 22.785], [6.341, 8.843, 24.177], [6.339, 10.319, 22.795], [1.092, 6.18, 23.067], [6.468, 6.619, 19.004], [8.595, 8.87, 19.595], [4.587, 9.99, 24.61], [1.097, 6.453, 20.981], [9.845, 7.593, 22.585], [2.841, 3.598, 24.186], [6.34, 3.601, 24.181], [8.088, 2.305, 24.557], [6.381, 2.38, 20.352], [9.839, 3.599, 24.183], [9.842, 10.319, 22.789], [8.506, 6.293, 20.882], [9.782, 2.748, 17.145], [0.875, 10.292, 15.477], [4.592, 2.303, 24.561], [3.953, 3.829, 19.907], [4.775, 5.516, 19.219], [1.09, 0.933, 23.083], [2.852, 2.322, 20.483], [1.207, 3.668, 20.343], [1.09, 7.544, 24.543], [10.021, 2.63, 20.448], [1.091, 4.742, 24.601], [10.074, 7.781, 20.554], [7.838, 2.47, 17.125], [4.65, 1.376, 20.998], [6.34, 5.066, 22.779], [8.093, 7.55, 24.539], [6.336, 2.345, 22.6], [2.842, 5.063, 22.787], [3.176, 7.984, 20.519], [8.091, 6.183, 23.066], [10.288, 9.337, 17.071], [4.592, 4.747, 24.601], [7.152, 9.392, 17.629], [2.84, 8.841, 24.175], [4.809, 9.061, 20.081], [8.811, 8.131, 17.606], [1.086, 2.3, 24.558], [8.843, 0.68, 15.459], [8.297, 6.194, 17.148], [2.753, 0.639, 14.617], [6.342, 7.596, 22.587], [1.702, 4.547, 17.16], [1.307, 8.926, 20.088], [3.455, 3.329, 15.588], [10.094, 6.901, 18.743], [4.412, 6.392, 20.993], [4.594, 7.549, 24.539], [6.599, 7.827, 13.226], [7.011, 0.723, 16.686], [2.84, 10.317, 22.792], [9.761, 4.146, 18.624], [5.252, 1.267, 15.971], [4.591, 6.182, 23.066], [6.664, 9.783, 19.7], [6.331, 4.08, 19.125], [6.566, 9.92, 14.843], [8.224, 5.026, 15.068], [4.751, 0.282, 13.932], [2.733, 1.344, 18.766], [0.555, 8.784, 14.212], [4.389, 9.661, 12.236], [1.03, 1.16, 20.947], [6.244, 5.963, 16.689], [1.015, 0.055, 18.681], [5.742, 5.977, 14.018], [4.247, 5.334, 17.135], [5.758, 3.533, 15.184], [3.211, 1.467, 16.7], [0.877, 1.546, 16.653], [2.982, 6.741, 18.931], [7.162, 3.918, 12.81], [7.75, 6.995, 11.578], [0.166, 6.304, 14.835], [2.02, 2.336, 13.299], [8.181, 3.479, 20.612], [2.692, 7.763, 16.949], [6.234, 1.001, 18.738], [1.166, 5.376, 19.049]]}, "structure_after_r2SCAN": {"cell_angstrom": [10.5, 10.5, 30.0], "elements": "O O Si O Si O Si O O O O Si O Si O O Si O O O O O O Si O O O O Si O O O Si Si Si O O Si O O Si O Si O O Si Si O O Si O Si Si O Si Si O O O O O O O O O O O Si O O Si Si Hf O O Hf O Hf Hf O O O O O O Hf O Hf O O O O O Hf Hf O Hf Hf O O Hf Hf O O Hf Hf Hf O O Hf O Hf O O O O O O Hf Hf O O O Hf O Hf O O O O O O O O O O O O Hf O O O Hf Hf O O Ag Lu O O O O Ag Lu Ag O Ag Lu O O Ag Lu O Lu O Ag O Lu", "tags": "111000110001001010101111110011110111101001001100010100001011100110110101222222112212222211212222122111211211212111222212121211211121111121121121111111111111111111111111", "positions_angstrom": [[6.748, 2.621, 10.452], [2.812, 5.495, 10.187], [1.732, 5.577, 13.948], [10.055, 2.446, 9.186], [4.059, 4.326, 6.236], [10.076, 6.903, 8.028], [2.211, 6.688, 11.041], [8.921, 8.172, 14.946], [9.13, 8.247, 6.149], [6.52, 6.773, 7.991], [8.006, 0.011, 6.081], [4.363, 8.795, 10.951], [5.602, 4.932, 6.17], [1.937, 6.441, 5.928], [3.436, 7.599, 11.489], [5.473, 0.71, 6.818], [7.689, 8.794, 13.978], [7.048, 4.171, 8.223], [2.663, 10.131, 16.566], [9.766, 10.467, 7.934], [9.095, 0.433, 10.455], [5.654, 8.05, 10.242], [6.654, 0.301, 11.33], [3.167, 0.656, 9.604], [4.83, 4.077, 9.819], [9.544, 6.885, 12.79], [3.003, 5.303, 5.39], [2.064, 6.485, 7.553], [10.264, 7.58, 14.036], [3.19, 5.984, 14.658], [1.711, 0.987, 10.274], [2.121, 3.27, 9.34], [3.913, 1.186, 6.662], [8.208, 0.324, 11.784], [6.451, 4.065, 9.765], [5.313, 2.109, 12.712], [1.61, 6.141, 12.432], [9.46, 9.825, 6.444], [7.059, 5.102, 10.846], [7.665, 1.368, 8.276], [1.809, 9.397, 6.185], [8.169, 7.834, 9.821], [6.841, 5.403, 7.167], [6.835, 9.361, 8.194], [8.454, 9.476, 12.67], [0.934, 2.47, 10.078], [6.793, 7.977, 9.05], [0.389, 10.054, 5.66], [3.007, 0.001, 5.953], [3.559, 4.99, 15.958], [3.948, 2.685, 5.944], [3.329, 4.318, 9.268], [1.074, 7.456, 8.388], [0.328, 6.162, 5.623], [9.141, 1.09, 8.95], [9.542, 6.713, 6.501], [0.334, 1.108, 13.678], [3.537, 4.511, 7.717], [4.323, 1.462, 10.412], [1.702, 3.999, 14.023], [1.214, 7.45, 10.004], [3.166, 1.264, 8.108], [1.465, 8.93, 7.748], [0.644, 3.048, 11.516], [8.386, 1.581, 12.847], [2.218, 7.992, 5.423], [9.483, 3.158, 14.791], [5.709, 1.627, 11.208], [8.254, 5.712, 6.388], [3.585, 9.602, 9.745], [6.946, 0.243, 7.324], [9.39, 1.682, 14.141], [10.248, 8.836, 23.909], [3.244, 2.338, 22.34], [8.493, 4.742, 24.336], [8.496, 0.928, 22.82], [10.242, 2.34, 22.337], [4.995, 0.928, 22.824], [8.351, 5.187, 19.044], [8.136, 0.756, 20.652], [3.244, 7.586, 22.324], [1.496, 9.98, 24.341], [10.132, 1.433, 18.527], [8.499, 9.984, 24.342], [10.246, 5.059, 22.521], [6.746, 8.837, 23.913], [6.744, 10.313, 22.531], [1.498, 6.174, 22.804], [6.879, 6.622, 18.715], [9.055, 8.838, 19.375], [4.992, 9.984, 24.346], [1.563, 6.446, 20.709], [10.251, 7.586, 22.321], [3.246, 3.592, 23.922], [6.745, 3.595, 23.917], [8.494, 2.298, 24.293], [6.823, 2.301, 20.144], [10.244, 3.592, 23.919], [10.247, 10.313, 22.525], [8.933, 6.252, 20.578], [9.906, 2.673, 16.914], [1.134, 10.35, 15.256], [4.997, 2.296, 24.297], [3.744, 4.113, 19.227], [5.094, 5.584, 18.956], [1.496, 0.927, 22.819], [3.143, 2.462, 20.189], [1.405, 3.684, 20.198], [1.496, 7.538, 24.279], [10.334, 2.542, 20.221], [1.496, 4.736, 24.337], [10.528, 7.716, 20.287], [7.898, 2.504, 16.963], [4.983, 1.636, 20.681], [6.746, 5.06, 22.516], [8.499, 7.544, 24.275], [6.741, 2.339, 22.337], [3.248, 5.056, 22.523], [3.537, 8.008, 20.31], [8.496, 6.177, 22.802], [10.66, 9.398, 16.857], [4.997, 4.741, 24.338], [7.502, 9.28, 17.461], [3.246, 8.835, 23.912], [5.216, 9.054, 19.904], [9.255, 8.112, 17.395], [1.492, 2.293, 24.294], [8.994, 0.726, 15.406], [8.72, 6.156, 16.893], [2.9, 0.866, 14.343], [6.748, 7.589, 22.323], [2.286, 4.631, 16.842], [1.703, 8.955, 19.879], [4.239, 3.617, 15.438], [10.592, 6.908, 18.436], [4.803, 6.377, 20.725], [4.999, 7.543, 24.275], [6.806, 7.612, 13.315], [7.15, 0.624, 16.586], [3.246, 10.311, 22.528], [10.086, 4.129, 18.258], [5.35, 1.118, 15.972], [4.996, 6.175, 22.802], [7.111, 9.655, 19.525], [6.512, 4.073, 19.083], [6.76, 9.841, 14.76], [8.601, 5.178, 14.688], [4.924, 0.342, 13.924], [2.984, 1.47, 18.492], [0.779, 8.811, 13.989], [4.57, 9.688, 12.251], [1.424, 1.158, 20.646], [6.724, 6.283, 16.446], [1.357, 0.072, 18.492], [5.473, 6.007, 13.993], [4.711, 5.83, 16.779], [6.434, 3.606, 15.677], [3.32, 1.838, 16.434], [1.069, 1.687, 16.299], [3.355, 6.833, 18.685], [6.904, 3.827, 12.924], [7.882, 6.883, 11.576], [0.536, 6.334, 14.798], [1.931, 2.293, 12.965], [8.555, 3.479, 20.332], [3.29, 8.271, 17.156], [6.637, 0.873, 18.605], [1.651, 5.284, 18.786]]}, "run_times": ["melt and quench of 2 cells with the learned potential PET-MAD, 64 runs (168 atoms): 2,308 to 5,326 s each on 4 vCPUs (AMD EPYC, Intel Xeon).", "r²SCAN relaxation, 125 runs (168 atoms): 147 to 1,434 s each on 16 vCPUs (AMD EPYC, Intel Xeon).", "HSE06 single point, 4 runs (168 atoms): 546 to 1,213 s each on 16 vCPUs (AMD EPYC, Intel Xeon)."]}